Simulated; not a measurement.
{"formula": "Sr3Pd2P4", "space_group": "C2/m", "property": "optical response and colour of a metal", "method": {"name": "r²SCAN", "program": "dft", "known_error": "In our tests on 21 metals, its reflectance near 633 nm missed the measured one by 4 percentage points in the median, but by 19 to 28 in copper, TiN and AuAl₂, and in an earlier test by 38 in VN."}, "notes": ["The spectrum is that of independent particles, without local fields or spin–orbit coupling. The free electrons' damping isn't calculated, but taken as 0.1 eV. The transitions between bands are smeared by 0.1 eV, and their lifetimes, which would smooth peaks and dips, are left out.", "A reflectance is a flat surface's at normal incidence, and the colour is that of its mirror reflection in daylight. They and ε are means over polarisations. The film is free-standing and has that mean ε, and the sunlight is AM1.5G. The sphere is far smaller than the wavelength, and a value for a range is a mean over photon energy. The dip is the lowest clear local minimum from 390 to 750 nm, and its place is only rough.", "The lowest plasmon is taken as the first energy at which ε₁ rises through zero with an ε₂ under 2, or under 5 if that zero is sharp. The strongest peak of energy loss can lie far higher. Over 8 eV ε₁ often grazes zero, so the plasmon can be many eV wide, and another zero could have counted. Its energy hasn't been tested against measurement."], "values": {"unscreened_plasma_energy_of_free_electrons_eV": 3.25, "least_unscreened_plasma_energy_over_polarisations_eV": 1.5, "polarisation_of_plasmon_and_onset": "in the direction in which the crystal conducts best", "lowest_plasmon_eV": 14.28, "interband_onset_eV": null, "reflectance_percent": {"450 nm": 37, "550 nm": 35, "633 nm": 35, "650 nm": 35}, "permittivity_at_633_nm": {"ε1": 6.2, "ε2": 8.5}, "dip_in_reflectance": {"wavelength_nm": 610, "reflectance_percent": 34}, "interband_ε2": {"0.5 eV": 9.4, "0.75 eV": 11, "1 eV": 10, "1.25 eV": 8.0, "1.5 eV": 7.2, "2 eV": 8.2, "3 eV": 10, "5 eV": 5.6}, "colour_CIELAB": {"L*": 66, "a*": 1, "b*": -3, "C*": 3}, "sunlight_absorbed_by_an_opaque_piece_percent": 61, "daylight_through_a_10_nm_film_percent": 43, "width_of_hyperbolic_range_eV": 0.15, "absorption_of_a_small_sphere_in_water_um2_per_um3": {"400 to 700 nm": 13, "700 to 1350 nm": 6.9}, "mean_interband_ε2_from_800_to_2500_nm": 9.0}, "structure": {"cell": {"a": 11.267, "b": 4.184, "c": 8.284, "beta": 96.72}, "sites": [["Sr", "2a", 0, 0, 0], ["Sr", "4i", 0.3349, 0, 0.3321], ["Pd", "4i", 0.388, 0, 0.7226], ["P", "4i", 0.0532, 0, 0.3922], ["P", "4i", 0.2777, 0, 0.9461]], "relaxed_in": "r²SCAN", "starting_structure": "a calculated one from the Alexandria database"}, "ground_state": {"method": "r²SCAN", "program": "dft", "energy_above_hull_meV_per_atom": 0, "magnetic_order": "none"}, "notes_on_the_results": {"notes": ["The free electrons' plasma energy is 3.25 eV (4.7 along b, 2.8 at 37° from a and 1.5 at 44° from c). The plasmon is given for light polarised in the direction in which the crystal conducts best. That polarisation's ε₁ first rises through zero at 1.75 eV, but with an ε₂ of 10 that is too damped to count as a plasmon. The lowest zero that is sharp, or has little loss, is the plasmon at 14.28 eV.", "Up to 8 eV, the mean ε₂ of the transitions between bands has a local peak of 11 at 2.8 eV. For light polarised in the direction in which the crystal conducts best, the ε₂ of the transitions between bands is already over 1 at 0.3 eV, the lowest energy that is looked at, so no onset is given. A clear window, in which it stays under 1 just above the plasmon, is looked for only where the plasmon lies under 5 eV.", "At 633 nm, by axis, ε is 0.87 + 11i along b, 5.6 + 4.4i at 41° from a and 12 + 10i at 34° from c. Depending on the polarisation, the reflectance runs from 23 to 42%, a contrast of 19 points.", "The absorption of a small sphere of it in water has no strong, clear peak between 0.5 and 5 eV, but rises to 66 μm² per μm³ by 5 eV. The sphere's plasmon needs ε₁ near −3.5 and a small ε₂.", "From 0.64 eV to 0.79 eV the crystal is hyperbolic: ε₁ is negative for one polarisation and positive for another, and in both larger in size than ε₂. The loss matters least at 0.72 eV, where ε is −29 + 23i along b and 7.3 + 5.8i at 23° from c. Its lower end is set by the positive ε₁, and just beyond it ε is 6.7 + 6.7i at 18° from c. Its upper end is set by the negative ε₁, and just beyond it ε is −21 + 22i along b."]}, "run_times": {"this_property": ["r²SCAN single point with independent-particle optics (9 atoms, 384 k-points, 125 bands, k·p interpolation between the k-points): 42 s on 16 vCPUs (AMD EPYC)."]}}